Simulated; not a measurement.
{"formula": "Na3PaGe2Se6", "space_group": "C2/m", "property": "relaxed structure and formation energy", "method": {"name": "r²SCAN+rVV10", "program": "dft", "known_error": "On compounds of Pa to Cm in our tests, with or without rVV10, it missed over 50 measured formation enthalpies by 0.07 to 0.08 eV per atom and 147 volumes by 2.2% on average. Its competing phases and elements may have used any of our builds. Put on one zero, their energies agreed within 0.13 meV per atom in nine of ten, but about one magnetic run in fifty ended in another state."}, "notes": ["A learned potential took the relaxation's first steps, and DFT finished it. No distortion of lower symmetry was looked for, except any that an order of spins or orbitals brings, so the crystal may be unstable against one.", "The values with spin–orbit coupling rest on a further run, with no atom moved. All the others leave it out. With Pa to Cm we haven't tested the coupling's effect on the formation energy against measurement, and it can differ much between functionals and between programs.", "The hull is built from a list of measured and predicted phases of these elements, in the same method. Most of those were relaxed by a learned potential and then loosely by DFT, which in a few left the potential's cell as it was.", "In our tests the cohesive energies of Th to Cm missed by up to 1 eV per atom.", "A label such as Na1 counts that element's sites, in the structure's order.", "Our list of phases has no other structure of this formula, so none was compared.", "Few compounds of Pa have been made, so a missing competing phase is likelier than usual.", "Protactinium has no stable isotope, so this crystal is radioactive.", "The gap in r²SCAN+rVV10 is typically 20 to 30% too narrow, by our tests.", "With spin–orbit coupling a gap in r²SCAN+rVV10 is usually too narrow, so it needn't be nearer the real one than the gap without."], "values": {"formation_energy_eV_per_atom": -1.08, "energy_above_hull_meV_per_atom": 19, "cohesive_energy_eV_per_atom": 3.96, "band_gap_eV": 1.28, "gap_is_direct": false, "least_direct_gap_eV": 1.31, "density_g_per_cm3": 5.2, "volume_Å3_per_atom": 24.44, "magnetic_order": "none", "formation_energy_with_spin_orbit_eV_per_atom": -1.085, "band_gap_with_spin_orbit_eV": 1.1, "least_direct_gap_with_spin_orbit_eV": 1.13, "dimensions_of_bonding": 3, "is_polar": false, "nearest_neighbours_Å": {"Pa–Se": 2.78, "Ge–Se": 2.82, "Na–Se": 2.98}, "neighbours": {"Na1": "6 Se (4 at 2.98 and 2 at 3.03 Å) [NaSe₆ octahedron, angles 85 to 95°]", "Na2": "6 Se (2 at 2.98, 2 at 2.99 and 2 at 3.03 Å) [NaSe₆ octahedron, angles 84 to 95°]", "Pa": "6 Se at 2.78 Å [PaSe₆ octahedron]", "Ge": "6 Se (2 at 2.82, 2 at 2.83 and 2 at 2.84 Å) [GeSe₆ octahedron, angles 85 to 94°]", "Se1": "1 Pa at 2.78 Å, 2 Ge at 2.82 Å and 3 Na at 3.03 Å", "Se2": "1 Pa at 2.78 Å, 2 Ge at 2.83 and 2.84 Å and 3 Na (2 at 2.98 and 1 at 2.99 Å)"}, "lowest_mixture_of_other_formulas": [{"formula": "Na3PaSe4", "space_group": "P2/c", "share_of_atoms": 0.667, "formation_energy_eV_per_atom": -1.528, "structure_is_by_analogy": true}, {"formula": "GeSe", "space_group": "R-3m", "share_of_atoms": 0.333, "formation_energy_eV_per_atom": -0.242, "structure_is_from": "Alexandria"}], "energy_above_that_mixture_meV_per_atom": 19}, "structure": {"cell": {"a": 7.096, "b": 12.29, "c": 7.128, "beta": 109.34}, "sites": [["Na", "2a", 0, 0, 0], ["Na", "4g", 0, 0.3286, 0], ["Pa", "2d", 0, 0.5, 0.5], ["Ge", "4h", 0, 0.1653, 0.5], ["Se", "4i", 0.2472, 0, 0.7259], ["Se", "8j", 0.2392, 0.3362, 0.7259]], "relaxed_in": "r²SCAN+rVV10", "before_relaxation": {"source": "a calculated one from the Alexandria database", "space_group": "C2/m", "cell": {"a": 7.173, "b": 12.427, "c": 7.255, "beta": 109.22}, "sites": [["Na", "2a", 0, 0, 0], ["Na", "4g", 0, 0.3287, 0], ["Pa", "2d", 0, 0.5, 0.5], ["Ge", "4h", 0, 0.1654, 0.5], ["Se", "4i", 0.2474, 0, 0.7221], ["Se", "8j", 0.2375, 0.3369, 0.7225]]}}, "notes_on_the_results": {"notes": ["Through its 6 Se, each Na shares edges with 6 Na, 2 Pa and 4 Ge, and corners with 2 Pa and 4 Ge. Through its 6 Se, Pa shares edges with 6 Na and 6 Ge, and corners with 6 Na. Through its 6 Se, Ge shares edges with 6 Na, 3 Pa and 3 Ge, and corners with 6 Na.", "The formation energy is relative to bcc Na, tetragonal Pa, diamond Ge and trigonal Se.", "The GeSe in the mixture lies 29 meV per atom below a measured form, which is in space group Pnma (COD 1528768).", "No moments survive from a start with parallel spins.", "The band gap is indirect, from the zone-boundary point k = (0, 1, 0) to the zone-boundary point k = (0, 1, 0.5). The least direct gap lies at the zone-boundary point k = (0, 1, 0). Here k is in the reciprocal axes of the conventional cell."]}, "run_times": {"relaxation_and_ground_state": ["The learned potential PET-MAD, first guess at the structure, which DFT may not use (12 atoms): 12 s on 4 vCPUs (AMD EPYC).", "r²SCAN+rVV10 single point, 2 runs (12 atoms): 17 s (3×3×3 k-mesh) and 44 s (36 k-points, spin-polarised) on 4 vCPUs (Intel Xeon).", "r²SCAN+rVV10 single point (12 atoms, 135 k-points): 6 s on 16 vCPUs (AMD EPYC).", "r²SCAN+rVV10 relaxation (12 atoms, 36 k-points, 7 steps): 14 s on 16 vCPUs (AMD EPYC).", "r²SCAN+rVV10 single point with band energies, 2 runs (12 atoms, 32 k-points): 6 s (bands at 79 k-points) and 10 s (bands at 67 k-points) on 16 vCPUs (AMD EPYC).", "r²SCAN+rVV10+SOC single point with band energies, 2 runs (12 atoms, 3×3×3 k-mesh): 7 s (bands at 9 k-points) and 9 s (with a search for the band edges over many further k-points) on 16 vCPUs (AMD EPYC).", "Together these used 19 vCPU-minutes."]}}